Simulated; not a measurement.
{"formula": "LiMgAuSn", "space_group": "F-43m", "property": "optical response and colour of a metal", "method": {"name": "r²SCAN", "program": "dft", "known_error": "In our tests on 21 metals, its reflectance near 633 nm missed the measured one by 4 percentage points in the median, but by 19 to 28 in copper, TiN and AuAl₂, and in an earlier test by 38 in VN."}, "notes": ["The spectrum is that of independent particles, without local fields or spin–orbit coupling. The free electrons' damping isn't calculated, but taken as 0.1 eV. The transitions between bands are smeared by 0.1 eV, and their lifetimes, which would smooth peaks and dips, are left out.", "A reflectance is a flat surface's at normal incidence, and the colour is that of its mirror reflection in daylight. They and ε are means over polarisations. The film is free-standing and has that mean ε, and the sunlight is AM1.5G. The sphere is far smaller than the wavelength, and a value for a range is a mean over photon energy. The dip is the lowest clear local minimum from 390 to 750 nm, and its place is only rough.", "r²SCAN puts the filled d bands of Au too high, so any transitions from them begin too low, in a true metal by some tenths of an eV.", "The lowest plasmon is taken as the first energy at which ε₁ rises through zero with an ε₂ under 2, or under 5 if that zero is sharp. The strongest peak of energy loss can lie far higher. Over 8 eV ε₁ often grazes zero, so the plasmon can be many eV wide, and another zero could have counted. Its energy hasn't been tested against measurement."], "structure": {"cell": {"a": 6.626}, "sites": [["Li", "4a", 0, 0, 0], ["Mg", "4c", 0.25, 0.25, 0.25], ["Au", "4b", 0.5, 0.5, 0.5], ["Sn", "4d", 0.75, 0.75, 0.75]], "relaxed_in": "r²SCAN", "starting_structure": "a calculated one from the Materials Project"}, "values": {"unscreened_plasma_energy_of_free_electrons_eV": 3.89, "lowest_plasmon_eV": 12.98, "interband_onset_eV": null, "reflectance_percent": {"450 nm": 63, "550 nm": 55, "633 nm": 52, "650 nm": 52}, "permittivity_at_633_nm": {"ε1": 13, "ε2": 24}, "dip_in_reflectance": {"wavelength_nm": 740, "reflectance_percent": 51}, "interband_ε2": {"0.5 eV": 10, "0.75 eV": 15, "1 eV": 27, "1.25 eV": 22, "1.5 eV": 23, "2 eV": 25, "3 eV": 28, "5 eV": 3.9}, "colour_CIELAB": {"L*": 79, "a*": 1, "b*": -7, "C*": 7}, "sunlight_absorbed_by_an_opaque_piece_percent": 45, "daylight_through_a_10_nm_film_percent": 15, "absorption_of_a_small_sphere_in_water_um2_per_um3": {"400 to 700 nm": 7.7, "700 to 1350 nm": 4.2}, "mean_interband_ε2_from_800_to_2500_nm": 20}, "ground_state": {"method": "r²SCAN", "program": "dft", "energy_above_hull_meV_per_atom": 72, "magnetic_order": "none"}, "notes_on_the_results": {"notes": ["The mean ε₁ first rises through zero at 0.65 eV, but with an ε₂ of 18 that is too damped to count as a plasmon. The lowest zero that is sharp, or has little loss, is the plasmon at 12.98 eV.", "Up to 8 eV, the mean ε₂ of the transitions between bands has local peaks of 34 at 2.7 eV and 3.4 at 7.3 eV. It is already over 1 at 0.3 eV, the lowest energy that is looked at, so no onset is given. A clear window, in which it stays under 1 just above the plasmon, is looked for only where the plasmon lies under 5 eV.", "The absorption of a small sphere of it in water has no strong, clear peak between 0.5 and 5 eV, but rises to 93 μm² per μm³ by 5 eV. The sphere's plasmon needs ε₁ near −3.5 and a small ε₂."]}, "run_times": {"this_property": ["r²SCAN single point with independent-particle optics (4 atoms, 9×9×9 k-mesh, 22 empty bands): 62 s on 4 vCPUs (AMD EPYC)."]}}